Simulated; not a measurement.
{"formula": "Ca3YMn4O12", "space_group": "Pm", "property": "band gap", "method": {"name": "HSE06, without phonons or spin–orbit coupling", "program": "dft", "known_error": "In our tests HSE06 and r²SCAN disagreed on which magnets are half-metals, as on Co₂MnSi and Co₂FeSi, and we have no test of one spin's gap against measurement."}, "notes": ["HSE06 exaggerates a metal's splitting of the spins, and can make a half-metal of one that really has no such gap, or no moments.", "The calculation keeps the crystal's symmetry, so it could miss a gap that needs orbitals or charges to order, or atoms to pair.", "The remaining notes are on the crystal's structure and ground state.", "r²SCAN+U can choose the wrong magnetic order, or give one to a crystal that really has none."], "caution": "The crystal's structure or ground state is in some doubt; see the notes after the results.", "values": {"band_gap_eV": 0.0, "gap_of_one_spin_eV": 4.08, "sizes_of_the_largest_moments_within_atomic_spheres_μB": {"Mn": 2.9}}, "structure": {"cell": {"a": 5.276, "b": 7.471, "c": 5.371, "beta": 90.36}, "sites": [["Ca", "1a", 0, 0, 0], ["Ca", "1a", 0.4805, 0, 0.4981], ["Ca", "1b", 0.501, 0.5, 0.5889], ["Y", "1b", 0.9812, 0.5, 0.0982], ["Mn", "2c", 0.4899, 0.2484, 0.0427], ["Mn", "2c", 0.9927, 0.2483, 0.5466], ["O", "1a", 0.5666, 0, 0.0642], ["O", "1a", 0.9131, 0, 0.5614], ["O", "1b", 0.0677, 0.5, 0.5233], ["O", "1b", 0.4059, 0.5, 0.0256], ["O", "2c", 0.1958, 0.2169, 0.2493], ["O", "2c", 0.2854, 0.2105, 0.7513], ["O", "2c", 0.7065, 0.2967, 0.3272], ["O", "2c", 0.7869, 0.2945, 0.8378]], "relaxed_in": "r²SCAN+U (U = 1.7 eV on Mn)", "starting_structure": "a guess, made by putting other elements into another crystal's structure, and relaxing or resizing it with learned potentials"}, "ground_state": {"method": "r²SCAN+U", "program": "dft", "energy_above_hull_meV_per_atom": 2, "band_gap_eV": 0.0, "magnetic_order": "ferromagnetic"}, "notes_on_the_results": {"notes": ["It is a half-metal in HSE06: the minority spin has a gap of 4.08 eV, with the Fermi level about 2.2 eV above the gap's lower edge.", "In r²SCAN+U it is a half-metal too.", "The remaining notes are on the crystal's structure and ground state.", "The ground state's Fermi level lies about 0.6 eV above a gap of about 0.8 eV, with 1 electron between them for every 20 atoms.", "The crystal comes out as a metal with its U, which suits insulators: a U favours moments, and an order of charges or orbitals that would open a gap can be missed."]}, "run_times": {"this_property": ["HSE06 single point with band energies, 2 runs (20 atoms, 84 k-points, bands at 9 k-points, spin-polarised): 14 to 19 min each on 16 vCPUs (AMD EPYC).", "PBEsol+U single point, 6 runs (20 atoms, 12 k-points, spin-polarised): 13 to 18 s each on 4 vCPUs (AMD EPYC), summing to 93 s.", "PBEsol+U search for the lowest filling of the orbitals (20 atoms, 12 k-points, spin-polarised, light settings): 75 s on 4 vCPUs (AMD EPYC).", "Together these used 8.9 vCPU-hours."]}}